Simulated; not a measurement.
{"formula": "Pr2Ta2O7Cl2", "space_group": "C2/m", "property": "band gap", "method": {"name": "HSE06, without phonons or spin–orbit coupling, but for the values that name the coupling", "program": "our DFT code"}, "notes": ["Real 4f levels can lie within the gap, and absorb light below it.", "Coordinates of k are in the reciprocal axes of the conventional cell.", "The remaining notes are on the crystal's structure and ground state.", "Pr is calculated as trivalent, with its 4f electrons held in the core, so their moment and levels are left out. Its PAW file is pslibrary's, regenerated with an added f projector that was set by agreement with VASP.", "Pr's filled 4f level can really lie above the anions' bands, and narrow the gap greatly. Pr₂O₃'s measured optical gap is 3.9 eV (quoted by Boust et al., arXiv:2110.00400), while in our test HSE06 gave 5.3 with Pr's 4f shell frozen.", "The ground state's values with spin–orbit coupling are our DFT code's without it, plus the changes that VASP finds in r²SCAN, since our DFT code can't add it with our PAW files that hold 4f electrons in the core."], "values": {"band_gap_eV": 4.66, "gap_type": "direct", "valence_top_at": "zone-boundary point k = (1, 0, −0.5)", "conduction_bottom_at": "zone-boundary point k = (1, 0, −0.5)", "least_direct_gap_eV": 4.66, "band_gap_with_spin_orbit_eV": 4.59, "least_direct_gap_with_spin_orbit_eV": 4.59}, "structure": {"cell": {"a": 15.475, "b": 3.936, "c": 6.938, "beta": 113.48}, "sites": [["Pr", "4i", 0.3093, 0, 0.3353], ["Ta", "4i", 0.0342, 0, 0.2967], ["O", "2a", 0, 0, 0], ["O", "4i", 0.0802, 0, 0.6518], ["O", "4i", 0.1729, 0, 0.4278], ["O", "4i", 0.4565, 0, 0.6665], ["Cl", "4i", 0.3224, 0, 0.9326]], "relaxed_in": "r²SCAN", "starting_structure": "a calculated one from the Materials Project"}, "ground_state": {"method": "r²SCAN", "program": "our DFT code", "energy_above_hull_meV_per_atom": 0, "band_gap_eV": 3.64, "band_gap_with_spin_orbit_eV": 3.57, "magnetic_order_without_4f_moments": "none"}, "notes_on_the_results": {"notes": ["The valence bands are as high at Γ, to within 0.01 eV.", "The gap with spin–orbit coupling is HSE06's, less the 0.07 eV that the coupling takes from the gap in VASP's r²SCAN on this structure. That is only an estimate. The least direct gap with it is estimated in the same way. The coupling can't be added in our DFT code, since our PAW files with 4f electrons in the core are only scalar-relativistic."], "on_the_method": {"known_error": "In our tests on 35 oxides of early transition metals to which it gave over 4 eV, HSE06's gap was always wider than the measured one, mostly an edge of absorption, by 1.0 eV on average."}}, "run_times": {"this_property": ["Our DFT code, HSE06 single point with band energies (13 atoms, 36 k-points, bands at 4 k-points): 59 s on 16 vCPUs (AMD EPYC)."]}}